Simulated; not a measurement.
{"formula": "NH4CdBr3", "space_group": "Pnma", "property": "lattice thermal conductivity", "of": {"temperature_K": 300}, "method": {"name": "harmonic phonons by finite displacements in r²SCAN+rVV10", "program": "Our DFT code for the forces and phonopy 4.13 for the interpolation, with our own scripts for the force constants and sums", "known_error": "In our tests of r²SCAN, 11 of 136 crystals with a measured structure had an imaginary mode, and in 7 crystals whose lowest mode was at 20i to 73i cm⁻¹, VASP's lay within 9 cm⁻¹ of it."}, "notes": ["Wavevectors q are in the reciprocal axes of the conventional cell.", "The remaining notes are on the crystal's structure and ground state.", "The gap in r²SCAN+rVV10 is typically 20 to 30% too narrow, by our tests."], "caution": "Some of these results are doubtful; see the notes after them.", "values": {"conductivity_W_per_m_K": null}, "structure": {"cell": {"a": 9.53, "b": 4.134, "c": 15.418}, "sites": [["N", "4c", 0.0512, 0.25, 0.1743], ["H", "4c", 0.0801, 0.25, 0.1104], ["H", "4c", 0.1381, 0.25, 0.2134], ["H", "8d", -0.011, 0.0517, 0.1868], ["Cd", "4c", 0.3372, 0.25, 0.9443], ["Br", "4c", 0.2198, 0.25, 0.7854], ["Br", "4c", 0.3321, 0.25, 0.5055], ["Br", "4c", 0.475, 0.25, 0.1047]], "relaxed_in": "r²SCAN+rVV10", "starting_structure": "a calculated one from the Materials Project"}, "ground_state": {"method": "r²SCAN+rVV10", "program": "our DFT code", "energy_above_hull_meV_per_atom": 0, "magnetic_order": "none"}, "notes_on_the_results": {"notes": ["No conductivity was calculated, since the Boltzmann equation needs every phonon to be real.", "There are imaginary modes at 8 of the 8 wavevectors that were calculated. The lowest calculated mode is 160i cm⁻¹ at q = (0, 0, 1/2). It has 99% of its kinetic energy on H. H moves furthest. So the crystal would distort at 0 K, unless zero-point motion prevents it. Heat can make such a structure stable, which harmonic phonons can't show."]}, "run_times": {"this_property": ["Our DFT code, r²SCAN+rVV10 single point, 146 runs: from 15 s (36 atoms, 48 k-points) to 73 s (72 atoms, 24 k-points) on 16 vCPUs, summing to 97 min.", "Our DFT code, r²SCAN DFPT permittivity and Born charges with their ground state (36 atoms, 16 k-points, further k-points of its own for the field's response): 36 s on 16 vCPUs (AMD EPYC).", "phonopy, phonon spectrum and thermal properties from given force constants (36 atoms): 8 s on 4 vCPUs (AMD EPYC).", "phonopy, phonon density of states from given force constants (36 atoms): 3 s on 4 vCPUs (AMD EPYC).", "Together these used 26 vCPU-hours."]}}